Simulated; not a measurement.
{"conductor": "Nb (bcc)", "space_group": "Im-3m (229)", "shape": "a free-standing wire along [111]", "atoms_in_the_bare_cut's_repeat": "Nb48", "nominal_diameter_nm_at_r²SCAN's_lattice": 1.97, "series": ["The wires of Nb (bcc) along [111]"], "about": "The ballistic conductance counts the channels that are open along the current, with the atoms at rest. It's the most that this perfect periodic structure could pass, with ideal contacts, and isn't a resistivity: a real line conducts far less once it's longer than a mean free path, and roughness can scatter its surface's states most.", "method": "Plane-wave PAW DFT in VASP, in r²SCAN, PBEsol and RPBE, at 450 eV, with the datasets Nb_pv, about 11 Å of vacuum and no dipole correction. The structure is r²SCAN's, and in PBEsol and RPBE it's scaled evenly to that method's own bulk volume, without being relaxed again. The self-consistent run, which gives the work function, has a Gaussian smearing of 0.06 eV, and k-points that span 60 Å or more. In its fixed potential we took the bands and their slopes at 66 k-points in r²SCAN, on a mesh that is 3 times as fine near the Fermi level. Our own script then continued each level linearly across its cell of that mesh, found the chemical potential at 300 K, and averaged the number of open channels over the electrons' energies. The bulk's values are calculated likewise, along the same direction. The nominal diameter and cross-section are those of a cylinder that holds the conductor's atoms at the bulk's mean volume for an atom. The excess energy is at 0 K, over as much of the bulk crystal as its atoms make. 1 fΩ m² is 10⁻¹⁵ Ω m², and one quantum is 77.5 µS.", "structure_found_by": "Of the round cuts of about this diameter through the crystal, we took the one that breaks the fewest bonds for its girth, by a count of bonds and not by DFT. It keeps r²SCAN's bulk lattice along its axis, in the shortest repeat. PBEsol relaxed all its atoms, both as cut and from a shaken start with no symmetry. The shaken one ended no lower, to within 13 meV, so r²SCAN then relaxed the other. Longer repeats and other packings weren't searched, so it needn't be the lowest form, and a real wire might reconstruct or break up. r²SCAN's relaxation has 0.1 eV of smearing, and k-points that span 40 Å or more. With those it also tried a start with parallel moments and one with mixed signs. No moment of 0.1 μB stayed that lowers the cell by 3 meV, so the final runs start with no spin.", "tests": "Our sums gave free electrons' exact conductance within 1% in one, two and three dimensions, but they can miscount at a node or a small gap, usually upwards, unless the mesh there is very fine. Several metals' bulk conductances are within about 1% of those that a second code, our DFT code, gave by another method, and CoSi's and CuAl2's within 3%. A finer mesh moved most tested bulks' by at most about 1%. In six wires, of Cu, Ru, Mo, NiAl, CoSi and NbAs, a cutoff of 600 eV, 5 Å more vacuum or denser k-points in the self-consistent run moved r²SCAN's conductance by at most 1.3%, its excess energy by 0.2% and its work function by 0.09 eV (2%). Two other settings matter more. ", "lab_check": "The conductance hasn't been checked against measurements. The work functions missed our check, on 24 clean faces of ten elements, in films of 1.5 nm or more, against Derry, Kern and Worth's recommended values (as arXiv:1902.07811 quotes them). On average r²SCAN's were 0.28 eV (5.9%) off, PBEsol's 0.20 eV (4.2%) and RPBE's 0.41 eV (8.7%), mostly too low, where our mark was 5%. Their changes between faces were 38 to 43% off, against a mark of 35%, though about 89% had the right sign.", "results": {"r²SCAN": {"ballistic_conductance_along": {"[111]": {"in_quanta_of_2e2_over_h": 34.3, "per_area_of_the_cross_section_per_fOhm_m2": 0.87, "the_bulk's_per_fOhm_m2": 1.85, "over_the_bulk's": 0.471, "quanta_with_the_chemical_potential_shifted_by_eV": {"-0.2": 31.2, "-0.1": 33.1, "+0.1": 34.2, "+0.2": 32.9}, "conductivity_over_the_bulk's_if_all_states_had_one_lifetime": 0.272}}, "density_of_states_at_the_chemical_potential_per_eV_and_atom_of_the_conductor": 1.2, "the_bulk's_density_of_states": 1.43, "work_function_eV": 4.27, "excess_energy_eV_per_atom": 0.533, "excess_energy_per_nominal_surface_J_m2": 2.3}, "PBEsol": {"lengths_scaled_by": 0.9894, "ballistic_conductance_along": {"[111]": {"in_quanta_of_2e2_over_h": 34.2, "per_area_of_the_cross_section_per_fOhm_m2": 0.887, "the_bulk's_per_fOhm_m2": 1.92, "over_the_bulk's": 0.463, "quanta_with_the_chemical_potential_shifted_by_eV": {"-0.2": 31.9, "-0.1": 32.7, "+0.1": 32.9, "+0.2": 33.9}, "conductivity_over_the_bulk's_if_all_states_had_one_lifetime": 0.262}}, "density_of_states_at_the_chemical_potential_per_eV_and_atom_of_the_conductor": 1.19, "the_bulk's_density_of_states": 1.44, "work_function_eV": 4.35, "excess_energy_eV_per_atom": 0.548, "excess_energy_per_nominal_surface_J_m2": 2.42}, "RPBE": {"lengths_scaled_by": 1.0061, "ballistic_conductance_along": {"[111]": {"in_quanta_of_2e2_over_h": 34.2, "per_area_of_the_cross_section_per_fOhm_m2": 0.858, "the_bulk's_per_fOhm_m2": 1.84, "over_the_bulk's": 0.467, "quanta_with_the_chemical_potential_shifted_by_eV": {"-0.2": 30.9, "-0.1": 32.9, "+0.1": 34.4, "+0.2": 33.4}, "conductivity_over_the_bulk's_if_all_states_had_one_lifetime": 0.268}}, "density_of_states_at_the_chemical_potential_per_eV_and_atom_of_the_conductor": 1.3, "the_bulk's_density_of_states": 1.55, "work_function_eV": 4.1, "excess_energy_eV_per_atom": 0.471, "excess_energy_per_nominal_surface_J_m2": 2.01}}, "agreement_on_the_conductance_per_area": {"[111]": {"range_across_methods_as_percent_of_their_mean": 3, "it_is": "below the bulk's in every method"}}, "inside_the_wire": {"about": "In r²SCAN. The shares of the conductance along [111] weigh each state by its projections on the atoms' spheres, which favour d orbitals.", "a_bond_joins_atoms_of_the_ideal_cut_within_A": 3.45, "percent_of_the_bulk's_bonds_lost": 14, "mean_change_in_a_bond's_length_percent": -1.3, "widest_distance_across_between_nuclei_A": 18.4, "percent_of_atoms_that_lost_a_bond": 44, "percent_of_the_conductance_on_those": 47}, "structure_in_r²SCAN": {"repeat_A": [[2.8751, 0.0, 0.0]], "currents'_directions": {"[111]": [1.0, 0.0, 0.0]}, "atoms_A": [["Nb", 1.917, 7.5, 11.454], ["Nb", 0.958, 8.83, 13.759], ["Nb", 0.0, 6.169, 13.759], ["Nb", 0.0, 10.211, 11.425], ["Nb", 0.959, 4.789, 11.425], ["Nb", 1.917, 7.5, 16.121], ["Nb", 0.007, 6.139, 9.152], ["Nb", 0.951, 8.86, 9.152], ["Nb", 1.924, 11.504, 13.731], ["Nb", 1.909, 3.496, 13.731], ["Nb", -0.007, 10.143, 16.088], ["Nb", 0.966, 4.856, 16.088], ["Nb", 1.934, 3.417, 9.1], ["Nb", 1.9, 11.582, 9.1], ["Nb", 0.975, 12.91, 11.4], ["Nb", -0.016, 2.09, 11.4], ["Nb", 1.916, 7.5, 6.828], ["Nb", 0.941, 8.828, 18.471], ["Nb", 0.017, 6.172, 18.471], ["Nb", 1.023, 4.817, 6.832], ["Nb", 0.959, 12.837, 16.072], ["Nb", -0.065, 10.183, 6.832], ["Nb", 0.0, 2.163, 16.072], ["Nb", 0.065, 14.175, 13.746], ["Nb", 0.894, 0.825, 13.746], ["Nb", 1.852, 11.492, 18.393], ["Nb", 1.981, 3.508, 18.393], ["Nb", 0.0, 14.189, 9.128], ["Nb", 0.959, 0.811, 9.128], ["Nb", 0.067, 2.155, 6.758], ["Nb", 0.892, 12.845, 6.758], ["Nb", 1.983, 15.57, 11.478], ["Nb", 1.916, 7.5, 20.714], ["Nb", 1.851, -0.57, 11.478], ["Nb", 0.074, 6.142, 4.56], ["Nb", 0.885, 8.859, 4.56], ["Nb", -0.067, 10.225, 20.736], ["Nb", 1.024, 4.775, 20.736], ["Nb", 1.99, 15.48, 16.029], ["Nb", 1.843, -0.48, 16.029], ["Nb", -0.074, 14.122, 18.382], ["Nb", 1.032, 0.878, 18.382], ["Nb", 1.78, 11.443, 4.646], ["Nb", 2.054, 3.558, 4.646], ["Nb", -0.136, -1.698, 13.748], ["Nb", 1.095, 16.698, 13.748], ["Nb", 0.821, 12.755, 20.577], ["Nb", 0.136, 2.245, 20.577]]}, "run_times": ["r²SCAN relaxation of a bulk crystal, in VASP, 2 runs (1 atoms): 17 to 34 s each on 16 vCPUs (AMD EPYC).", "r²SCAN bands of a bulk crystal, in VASP (1 atoms): 292 s on 16 vCPUs (Intel Xeon).", "PBEsol relaxation of a bulk crystal, in VASP, 2 runs (1 atoms): 4 to 11 s each on 16 vCPUs (AMD EPYC).", "PBEsol bands of a bulk crystal, in VASP (1 atoms): 96 s on 16 vCPUs (AMD EPYC).", "RPBE relaxation of a bulk crystal, in VASP, 2 runs (1 atoms): 6 to 15 s each on 16 vCPUs (AMD EPYC, Intel Xeon).", "RPBE bands of a bulk crystal, in VASP (1 atoms): 129 s on 16 vCPUs (AMD EPYC).", "PBEsol relaxation of a wire, in VASP, 2 runs (48 atoms): 6,077 to 6,438 s each on 32 vCPUs (AMD EPYC).", "r²SCAN relaxation of a wire, in VASP (48 atoms): 13,105 s on 32 vCPUs (Intel Xeon).", "r²SCAN single point of a wire, in VASP, 2 runs (48 atoms): 11,515 to 14,331 s each on 32 vCPUs (Intel Xeon).", "r²SCAN bands of a wire, in VASP (48 atoms): 21,169 s on 32 vCPUs (AMD EPYC).", "r²SCAN single point of a bulk crystal, in VASP (1 atoms): 39 s on 16 vCPUs (AMD EPYC).", "PBEsol bands of a wire, in VASP (48 atoms): 8,569 s on 32 vCPUs (AMD EPYC).", "PBEsol single point of a bulk crystal, in VASP (1 atoms): 15 s on 16 vCPUs (AMD EPYC).", "RPBE bands of a wire, in VASP (48 atoms): 14,495 s on 32 vCPUs (AMD EPYC).", "RPBE single point of a bulk crystal, in VASP (1 atoms): 20 s on 16 vCPUs (AMD EPYC)."]}